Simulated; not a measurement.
{"material": "amorphous SiO₂/largely crystalline HfO₂ with an oxide layer of 75% Sm and 25% Ta", "family": "dipole layers between amorphous silica and largely crystalline hafnia", "design": {"dopant": "Sm", "codopant": "Ta", "share": 25}, "added_cations_1e14_per_cm2": {"Sm": 5.44, "Ta": 1.81}, "method": "Learned potentials made this structure. NEP89 quenched the two films, and PET-MAD relaxed them, and then, with every mass set to 25 u, melted the middle of the stack at 5000 K, held it at 3200 K for 4.5 ps, cooled it to 1400 K in 9 ps and then to 100 K, and relaxed it. r²SCAN in our DFT code at 500 eV (PAW, Γ point, dipole correction) then relaxed it for up to 12 steps, towards 0.12 eV/Å. Atoms tagged 0 stayed where the potentials put them, and those tagged 2 moved as one body. The undoped stacks' and crystalline oxides' values were calculated beforehand in our DFT code, with the same PAW files. A threshold shift is the vacuum step of a blank, which is the same stack with a layer of HfO₂, less this stack's. The learned potential is poor for open 4f shells, so it melted Y in place of Sm, and only the DFT relaxation tells the two apart. There Sm is trivalent, with its 4f electrons held in the core, so their levels are left out of the gap.", "check_against_measurements": "This method missed its check: for six elements, differences between mean shifts were 0.32 V off, where 0.25 was allowed and predicting no change gives 0.44. That supports a large change's direction, and not its size. The other quantities are unchecked. No measured shift was compared for Sm.", "limits": "There is no silicon channel, gate metal or fixed charge, and the layer was put at the interface by hand. The potentials have no explicit long-range electrostatics. PET-MAD's energies favour large dipoles more than r²SCAN's do, so it probably exaggerates differences between layers. The slab's free faces can set its gap. The melt's height is fixed by an assumed volume for each oxide, which the added thickness mostly repeats.", "note": "This is one small glass. Its step scatters from glass to glass by 0.6 to 1.2 V, depending on the layer, so only the mean of many is a prediction. A state's shares are as our DFT code divides it among the atoms, and another division would give other shares.", "caution": "Some of these results are doubtful; see the notes after them.", "zero_of_the_shifts": "The blank only adds HfO₂ to HfO₂, which should shift nothing, yet its vacuum step lies 0.26 ± 0.05 V from that of the stack with no layer, for an unknown cause. So the zero of these shifts is unsure by about that much, and those from the blank were mostly more negative than the measured ones.", "threshold_shift_of_all_cells_V": {"mean": -0.351, "standard_error": 0.07, "cells": 128, "mean_from_the_stack_with_no_layer": -0.087}, "r2SCAN": {"vacuum_step_hafnia_less_silica_eV": -1.393, "slab_gap_eV": 4.195, "highest_filled_state_shares": {"Si": 0.0, "O": 0.94, "Hf": 0.03, "Ta": 0.01, "Sm": 0.02}, "lowest_empty_state_shares": {"Si": 0.0, "O": 0.34, "Hf": 0.17, "Ta": 0.45, "Sm": 0.04}, "threshold_shift_V": -0.15, "largest_force_left_eV_per_angstrom": 0.878, "dopants": {"Sm": {"effective_coordination_number": 4.86, "oxygen_bond_angstrom": 2.313, "share_of_its_oxygens_on_Si": 0.48, "share_of_its_oxygens_on_Hf": 0.43}, "Ta": {"effective_coordination_number": 5.45, "oxygen_bond_angstrom": 1.965, "share_of_its_oxygens_on_Si": 0.09, "share_of_its_oxygens_on_Hf": 0.73}}, "Si_O_Si_bridges": 42, "oxygens_on_one_Si": 12, "O_O_bonds": 0}, "structure_from_the_learned_potentials": {"cell_angstrom": [10.5, 10.5, 29.0], "elements": "Si O Si Si Si O O O O Si O O Si O O O O O Si O O Si O O Si Si O Si O Si O O O O Si O O Si O Si O O O Si Si O Si Si Si O Si O O O Si O O O O O O O O Si O O O O O Si O O Hf O Hf O O O O O O Hf O O O Hf Hf O Hf O O Hf Hf Hf O O Hf O Hf O O Hf Hf Hf O Hf O O O Hf O O Hf Hf Hf O O O O O O Hf O O Hf O O O O O O O O O O Hf O O Hf Hf O O O O Ta O Ta O Sm O O O Sm O O O O Sm O Sm O O O O Sm Sm", "tags": "0000100111000100000111001101100111011011100001101100001110011011110010002212121222122121222221112111211221222211221221211221112222211111121111111111111111111111111111", "positions_angstrom": [[8.664, 9.329, 6.031], [10.185, 8.838, 5.97], [7.684, 6.596, 5.884], [7.259, 2.282, 8.31], [6.603, 7.312, 13.626], [2.057, 10.131, 5.952], [5.978, 1.662, 7.517], [9.472, 6.194, 11.412], [3.813, 9.315, 14.897], [2.796, 2.374, 8.837], [9.453, 3.037, 5.038], [3.985, 9.291, 7.428], [4.941, 5.082, 6.058], [8.326, 1.607, 12.263], [10.035, 4.465, 7.287], [1.264, 8.725, 8.016], [8.048, 9.364, 7.551], [1.68, 3.224, 8.084], [7.469, 8.053, 8.351], [3.753, 8.421, 12.401], [3.177, 7.804, 9.383], [1.492, 0.843, 11.107], [6.226, 5.941, 5.541], [8.746, 0.332, 5.421], [5.202, 4.398, 9.049], [3.718, 7.947, 13.975], [8.416, 2.32, 7.195], [9.026, 2.032, 10.9], [4.169, 3.128, 9.031], [5.539, 1.998, 5.971], [4.389, 0.881, 5.7], [8.99, 3.91, 14.794], [0.493, 7.856, 10.275], [8.013, 1.657, 9.628], [3.386, 0.126, 6.742], [2.363, 2.129, 10.407], [0.632, 5.069, 9.688], [2.026, 5.938, 5.905], [5.461, 10.438, 12.486], [5.096, 9.053, 11.711], [6.688, 3.728, 8.858], [6.88, 1.986, 5.048], [7.811, 8.13, 5.283], [4.512, 8.522, 8.729], [0.859, 4.606, 8.201], [9.397, 3.611, 10.929], [8.227, 5.36, 15.083], [1.22, 8.806, 6.395], [10.396, 4.876, 11.137], [4.783, 5.056, 10.45], [9.922, 4.499, 5.658], [8.8, 5.603, 5.262], [1.813, 5.718, 7.506], [5.887, 7.891, 8.21], [9.464, 7.749, 10.874], [1.15, 4.633, 12.124], [7.504, 8.454, 14.326], [4.932, 5.23, 7.661], [3.539, 5.602, 5.439], [1.945, 10.018, 10.275], [10.443, 1.185, 10.755], [0.9, 5.006, 5.141], [5.043, 9.301, 10.109], [1.718, 8.58, 9.537], [8.237, 7.957, 9.768], [3.871, 3.289, 13.577], [4.967, 3.49, 5.747], [1.839, 7.519, 5.652], [2.05, 0.874, 12.602], [8.409, 1.913, 5.624], [7.998, 6.759, 7.499], [3.024, 1.074, 7.985], [6.186, 5.225, 22.437], [7.298, 3.475, 22.146], [4.365, 0.03, 19.842], [10.019, 10.472, 21.949], [7.256, 5.162, 16.383], [7.629, 1.726, 23.96], [3.315, 10.124, 17.73], [4.82, 1.722, 23.912], [10.018, 3.468, 21.944], [3.522, 10.472, 23.535], [5.864, 7.019, 18.452], [2.05, 10.471, 22.143], [7.3, 10.477, 22.147], [1.804, 8.695, 18.292], [0.935, 1.722, 22.426], [3.752, 4.055, 17.999], [0.936, 8.722, 22.428], [2.378, 8.723, 23.958], [2.377, 1.725, 23.951], [8.774, 3.472, 23.533], [0.936, 5.221, 22.427], [10.139, 3.404, 19.902], [0.352, 1.961, 16.358], [3.335, 5.232, 20.091], [6.187, 8.726, 22.435], [5.916, 5.229, 20.257], [9.811, 6.915, 19.747], [8.776, 4.951, 19.456], [4.77, 10.475, 21.952], [4.431, 7.042, 19.863], [2.026, 1.631, 17.736], [8.774, 10.474, 23.535], [7.631, 5.223, 23.962], [4.701, 3.528, 19.768], [10.072, 1.723, 23.905], [4.821, 5.224, 23.911], [2.048, 6.972, 22.144], [6.184, 1.725, 22.436], [8.457, 10.318, 18.244], [8.871, 0.38, 14.882], [3.523, 6.971, 23.536], [3.52, 3.472, 23.535], [9.878, 10.469, 19.801], [10.017, 6.971, 21.945], [4.82, 8.722, 23.908], [3.313, 8.808, 19.963], [2.377, 5.222, 23.957], [8.688, 8.695, 20.183], [5.863, 1.726, 20.306], [8.776, 6.972, 23.536], [7.63, 8.728, 23.962], [0.624, 1.662, 20.393], [7.111, 5.401, 18.363], [3.401, 1.769, 19.388], [4.769, 6.972, 21.952], [10.072, 5.22, 23.901], [4.769, 3.472, 21.953], [2.049, 3.474, 22.14], [10.072, 8.717, 23.904], [5.837, 8.768, 20.333], [5.493, 0.946, 15.452], [5.81, 0.049, 18.398], [0.848, 0.086, 18.385], [7.166, 8.71, 18.788], [0.711, 5.229, 20.29], [7.298, 6.976, 22.152], [7.179, 1.612, 18.583], [5.037, 9.926, 16.444], [0.65, 8.603, 16.575], [8.723, 1.874, 19.779], [6.287, 3.453, 18.428], [0.654, 8.612, 20.049], [9.257, 2.12, 15.533], [8.116, 2.284, 16.927], [2.126, 5.2, 18.526], [8.427, 7.162, 18.198], [3.171, 4.075, 11.674], [6.325, 7.996, 12.133], [7.331, 5.868, 13.8], [9.215, 8.856, 11.99], [3.864, 1.025, 13.826], [3.102, 6.972, 18.212], [2.492, 7.001, 14.292], [2.044, 4.998, 16.51], [3.029, 1.961, 16.064], [0.941, 6.648, 15.701], [0.671, 6.598, 18.209], [8.829, 8.839, 16.025], [5.112, 7.112, 14.286], [6.733, 8.895, 16.748], [9.309, 6.55, 15.386], [1.135, 3.432, 18.491], [7.795, 10.163, 12.871], [3.762, 3.922, 15.726]]}, "structure_after_r2SCAN": {"cell_angstrom": [10.5, 10.5, 29.0], "elements": "Si O Si Si Si O O O O Si O O Si O O O O O Si O O Si O O Si Si O Si O Si O O O O Si O O Si O Si O O O Si Si O Si Si Si O Si O O O Si O O O O O O O O Si O O O O O Si O O Hf O Hf O O O O O O Hf O O O Hf Hf O Hf O O Hf Hf Hf O O Hf O Hf O O Hf Hf Hf O Hf O O O Hf O O Hf Hf Hf O O O O O O Hf O O Hf O O O O O O O O O O Hf O O Hf Hf O O O O Ta O Ta O Sm O O O Sm O O O O Sm O Sm O O O O Sm Sm", "tags": "0000100111000100000111001101100111011011100001101100001110011011110010002212121222122121222221112111211221222211221221211221112222211111121111111111111111111111111111", "positions_angstrom": [[8.664, 9.329, 6.031], [10.185, 8.838, 5.97], [7.684, 6.596, 5.884], [7.259, 2.282, 8.31], [6.285, 6.97, 12.96], [2.057, 10.131, 5.952], [5.978, 1.662, 7.517], [9.276, 6.089, 11.159], [3.297, 8.856, 14.381], [2.777, 2.362, 8.866], [9.453, 3.037, 5.038], [3.985, 9.291, 7.428], [4.941, 5.082, 6.058], [8.516, 1.495, 12.339], [10.035, 4.465, 7.287], [1.264, 8.725, 8.016], [8.048, 9.364, 7.551], [1.68, 3.224, 8.084], [7.469, 8.053, 8.351], [3.484, 8.372, 11.888], [3.215, 7.73, 9.334], [1.304, 0.77, 10.938], [6.226, 5.941, 5.541], [8.746, 0.332, 5.421], [5.189, 4.4, 9.055], [3.399, 7.63, 13.338], [8.416, 2.32, 7.195], [8.951, 1.936, 10.835], [4.127, 3.156, 9.088], [5.539, 1.998, 5.971], [4.389, 0.881, 5.7], [8.517, 3.574, 14.09], [0.587, 7.603, 10.165], [7.828, 1.536, 9.68], [3.386, 0.126, 6.742], [2.23, 2.056, 10.379], [0.714, 4.883, 9.781], [2.026, 5.938, 5.905], [5.319, 10.223, 12.387], [4.897, 9.005, 11.439], [6.683, 3.722, 8.858], [6.88, 1.986, 5.048], [7.811, 8.13, 5.283], [4.512, 8.522, 8.729], [0.859, 4.606, 8.201], [9.187, 3.521, 10.732], [7.679, 4.923, 14.421], [1.22, 8.806, 6.395], [10.167, 4.748, 11.062], [4.815, 5.139, 10.422], [9.922, 4.499, 5.658], [8.8, 5.603, 5.262], [1.813, 5.718, 7.506], [5.887, 7.891, 8.21], [9.559, 7.637, 10.745], [0.617, 4.574, 12.353], [7.239, 8.046, 13.64], [4.932, 5.23, 7.661], [3.539, 5.602, 5.439], [1.855, 9.948, 10.18], [10.286, 1.089, 10.464], [0.9, 5.006, 5.141], [4.94, 9.536, 9.924], [1.752, 8.489, 9.496], [8.278, 8.061, 9.762], [3.664, 3.174, 13.281], [4.967, 3.49, 5.747], [1.839, 7.519, 5.652], [1.591, 0.709, 12.474], [8.409, 1.913, 5.624], [7.998, 6.759, 7.499], [3.024, 1.074, 7.985], [5.519, 4.649, 21.664], [6.63, 2.899, 21.373], [3.712, -0.546, 19.099], [9.352, 9.896, 21.176], [6.552, 4.667, 15.591], [6.961, 1.15, 23.187], [2.797, 9.556, 17.086], [4.152, 1.146, 23.139], [9.351, 2.892, 21.171], [2.854, 9.896, 22.762], [5.22, 6.41, 17.685], [1.382, 9.895, 21.37], [6.632, 9.901, 21.374], [1.241, 8.142, 17.492], [0.267, 1.146, 21.652], [2.862, 3.28, 17.462], [0.269, 8.146, 21.655], [1.71, 8.147, 23.185], [1.709, 1.149, 23.178], [8.106, 2.896, 22.76], [0.268, 4.645, 21.653], [9.411, 2.828, 19.1], [-0.038, 1.54, 15.4], [2.658, 4.737, 19.366], [5.519, 8.15, 21.662], [5.296, 4.589, 19.472], [9.182, 6.377, 19.014], [8.091, 4.411, 18.777], [4.103, 9.899, 21.179], [3.777, 6.497, 19.115], [1.426, 1.207, 17.018], [8.106, 9.898, 22.762], [6.963, 4.647, 23.189], [4.058, 2.891, 19.06], [9.404, 1.147, 23.132], [4.153, 4.648, 23.138], [1.381, 6.396, 21.371], [5.516, 1.149, 21.662], [7.864, 9.721, 17.404], [8.392, -0.152, 14.376], [2.855, 6.395, 22.763], [2.852, 2.896, 22.762], [9.247, 9.942, 18.972], [9.349, 6.395, 21.172], [4.152, 8.146, 23.135], [2.66, 8.227, 19.274], [1.71, 4.646, 23.184], [8.04, 8.176, 19.43], [5.244, 1.221, 19.481], [8.108, 6.397, 22.763], [6.962, 8.153, 23.189], [-0.082, 1.101, 19.601], [6.504, 4.85, 17.659], [2.687, 1.152, 18.784], [4.101, 6.397, 21.178], [9.404, 4.644, 23.128], [4.101, 2.896, 21.18], [1.382, 2.898, 21.367], [9.404, 8.142, 23.131], [5.193, 8.127, 19.592], [5.259, 0.647, 15.395], [5.28, -0.593, 17.794], [0.217, -0.455, 17.502], [6.536, 8.136, 18.056], [0.044, 4.645, 19.533], [6.631, 6.4, 21.379], [6.533, 1.092, 17.436], [4.567, 9.439, 15.88], [0.343, 7.87, 15.685], [8.008, 1.358, 18.781], [5.481, 2.939, 17.425], [-0.007, 8.115, 19.237], [8.864, 1.691, 14.582], [7.782, 1.903, 16.076], [1.434, 4.695, 17.827], [7.792, 6.578, 17.487], [2.995, 4.595, 11.758], [6.022, 7.789, 11.53], [6.891, 5.486, 13.082], [9.498, 8.642, 11.949], [3.505, 0.888, 13.472], [2.497, 6.418, 17.493], [2.366, 6.394, 13.17], [1.682, 4.63, 15.791], [2.679, 1.473, 15.53], [0.523, 5.886, 14.468], [0.024, 6.108, 17.542], [8.499, 8.289, 15.46], [4.805, 6.84, 13.624], [6.13, 8.288, 16.014], [8.789, 6.032, 14.812], [0.343, 2.94, 17.652], [7.708, 9.822, 12.299], [3.778, 3.57, 15.493]]}, "notes_on_the_results": {"known_limit": "Where our DFT code holds a lanthanide's 4f shell in the core, it uses pslibrary's PAW files with an added f projector. That projector was set by agreement with VASP, so a repeat in VASP isn't wholly independent. "}, "run_times": ["melt and quench of 2 cells with the learned potential PET-MAD, 64 runs (166 atoms): 3,091 to 5,809 s each on 4 vCPUs (AMD EPYC, Intel Xeon).", "r²SCAN relaxation in our DFT code, 128 runs (166 atoms): 147 to 1,119 s each on 16 vCPUs (AMD EPYC, Intel Xeon).", "HSE06 single point in our DFT code, 4 runs (166 atoms): 480 to 665 s each on 16 vCPUs (AMD EPYC)."]}